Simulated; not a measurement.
{"formula": "AgTiS2", "space_group": "R-3m", "property": "optical response and colour of a metal", "method": {"name": "r²SCAN", "program": "dft", "known_error": "In our tests on 21 metals, its reflectance near 633 nm missed the measured one by 4 percentage points in the median, but by 19 to 28 in copper, TiN and AuAl₂, and in an earlier test by 38 in VN."}, "notes": ["The spectrum is that of independent particles, without local fields or spin–orbit coupling. The free electrons' damping isn't calculated, but taken as 0.1 eV. The transitions between bands are smeared by 0.1 eV, and their lifetimes, which would smooth peaks and dips, are left out.", "A reflectance is a flat surface's at normal incidence, and the colour is that of its mirror reflection in daylight. They and ε are means over polarisations. The film is free-standing and has that mean ε, and the sunlight is AM1.5G. The sphere is far smaller than the wavelength, and a value for a range is a mean over photon energy. The dip is the lowest clear local minimum from 390 to 750 nm, and its place is only rough.", "r²SCAN puts the filled d bands of Ag too high, so any transitions from them begin too low, in a true metal by some tenths of an eV.", "The lowest plasmon is taken as the first energy at which ε₁ rises through zero with an ε₂ under 2, or under 5 if that zero is sharp. The strongest peak of energy loss can lie far higher. Over 8 eV ε₁ often grazes zero, so the plasmon can be many eV wide, and another zero could have counted. Its energy hasn't been tested against measurement."], "structure": {"cell": {"a": 3.401, "c": 23.055}, "sites": [["Ag", "3a", 0, 0, 0], ["Ti", "3b", 0, 0, 0.5], ["S", "6c", 0, 0, 0.1043]], "relaxed_in": "r²SCAN", "starting_structure": "a calculated one from the Alexandria database"}, "values": {"unscreened_plasma_energy_of_free_electrons_eV": 3.64, "polarisation_of_plasmon_and_onset": "none, as they are those of the mean ε", "lowest_plasmon_eV": 18.29, "interband_onset_eV": 0.35, "reflectance_percent": {"450 nm": 23, "550 nm": 26, "633 nm": 33, "650 nm": 34}, "permittivity_at_633_nm": {"ε1": 1.7, "ε2": 7.5}, "dip_in_reflectance": {"wavelength_nm": 440, "reflectance_percent": 22}, "interband_ε2": {"0.5 eV": 4.8, "0.75 eV": 6.4, "1 eV": 7.0, "1.25 eV": 10, "1.5 eV": 8.9, "2 eV": 6.8, "3 eV": 4.3, "5 eV": 8.3}, "colour_CIELAB": {"L*": 59, "a*": 4, "b*": 6, "C*": 7}, "sunlight_absorbed_by_an_opaque_piece_percent": 63, "daylight_through_a_10_nm_film_percent": 58, "width_of_hyperbolic_range_eV": 0.0, "absorption_of_a_small_sphere_in_water_um2_per_um3": {"400 to 700 nm": 16, "700 to 1350 nm": 11}, "mean_interband_ε2_from_800_to_2500_nm": 7.7}, "ground_state": {"method": "r²SCAN", "program": "dft", "energy_above_hull_meV_per_atom": 67, "magnetic_order": "none"}, "notes_on_the_results": {"notes": ["The free electrons' plasma energy is 3.64 eV (3.6 across c and 3.7 along c). The mean ε₁ first rises through zero at 0.99 eV, but with an ε₂ of 8.3 that is too damped to count as a plasmon. The lowest zero that is sharp, or has little loss, is the plasmon at 18.29 eV.", "Up to 8 eV, the mean ε₂ of the transitions between bands has local peaks of 10 at 1.3 eV and 11 at 4.5 eV. It first reaches 1 at 0.35 eV. A clear window, in which it stays under 1 just above the plasmon, is looked for only where the plasmon lies under 5 eV.", "At 633 nm, by axis, ε is 0.36 + 9.5i across c and 4.3 + 3.5i along c. Depending on the polarisation, it reflects 40% across c and 19% along c, a contrast of 21 points.", "Between 0.5 and 5 eV, a small sphere of it in water absorbs with its most prominent peak at 2.64 eV, where its cross-section for each volume is 20 μm² per μm³ and ε is 2.3 + 5.4i for the polarisation that absorbs most. By 5 eV that cross-section has risen further, to 47. The sphere's plasmon needs ε₁ near −3.5 and a small ε₂.", "From 7.18 eV to 8 eV, the highest that is looked at, ε₁ is negative for one polarisation and positive for another, and that is the widest of several such stretches. But to count as hyperbolic it has to be larger in size than ε₂ in both, and no such range is 0.05 eV wide. Within that stretch it comes nearest at 7.59 eV, where ε is 0.67 + 2.3i across c and −1.3 + 4.2i along c."]}, "run_times": {"this_property": ["r²SCAN single point with independent-particle optics (4 atoms, 800 k-points, 50 bands, k·p interpolation between the k-points): 26 s on 4 vCPUs (AMD EPYC)."]}}